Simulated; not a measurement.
{"stack_from_the_bottom_up": "Al-terminated CuAl2(110) | about 5 Å of melt-quenched TiN | Al-terminated CuAl2(110)", "subject": "The electrical resistance and the adhesion of a thin melt-quenched film between two conductors, as at the floor of a via in a chip's wiring.", "series": ["Conductors on both sides of about 5 Å of melt-quenched TiN (what changes is the conductor)", "Films of melt-quenched TiN between two crystals of Al-terminated CuAl2(110) (what changes is the film's thickness)"], "method": {"structure": "Plane-wave PAW r²SCAN in our DFT code, at 0 K, with a smooth cutoff centred on 510 eV and no spin–orbit coupling. The slab has 166 atoms and 81 Å², with vacuum beyond it and a dipole correction. Its crystals share one plane lattice, at which each bulk was relaxed along the normal. Each lead's outer planes keep that bulk's spacing, and the upper ones move as one block. The rest was relaxed with 12 k-points in the plane and 0.2 eV of Gaussian smearing, without spin.", "search": "The film's atoms were placed at random and heated to 4750 K between frozen leads, at a chosen density, on the learned potential PET-MAD-XS. It was cooled at once or within up to 7 ps (with every mass set to 40 u), and then briefly warmed to 700 K with the leads and its thickness free. Of 45 such quenches, PET-MAD picked the lowest that kept both leads whole and were nowhere much ordered, or else the least ordered. r²SCAN relaxed 3, which can order one further, and its lowest is given. So they're small samples of a very fast quench, chosen against order, and neither the film's lowest form nor a deposited film.", "resistance": "Landauer transmission at zero bias between two semi-infinite perfect crystals, from plane-wave PAW DFT in our DFT code, in r²SCAN, PBEsol and LAK (the meta-GGA of Lebeda, Aschebrock and Kümmel), all on one structure. The junction's potential comes from a slab of 286 atoms, with about 15 Å or more of each crystal, k-points that span 38 Å or more, a Gaussian smearing of 0.1 eV and no search for lower electronic states. Each crystal's potential comes from a bulk run of its own. The plane waves fade out smoothly around 510 eV in r²SCAN, 480 eV in PBEsol and 570 eV in LAK. The conductance per area, G, is averaged over the electrons' energies at 300 K, with the atoms at rest, and is summed over 74 inequivalent k-points in r²SCAN, on a fixed mesh of 12×12. With G₁ and G₂ the perfect crystals' ballistic conductances, the specific resistance is 1/G − (1/G₁ + 1/G₂)/2, a formula that takes the arriving electrons' directions to be randomised. 1 fΩ m² is 10⁻¹⁵ Ω m².", "adhesion": "The stack is parted at the weakest rigid cut that was found, which may run through the film, along one of its faces or just inside a lead. The rigid work of separation leaves each half's atoms as they were. The potentials ranked 76 partings, and r²SCAN their best 3. The relaxed work is the same cut's, and is lowered by any energy that the quenched film frees by rearranging, so that cut or another may relax to much less. The whole film is also parted rigidly from each lead, which strips off any of its light atoms that have bonded to that lead, and can leave one with no neighbour. Each half keeps the stack's plane lattice, and for the relaxed work was shaken and relaxed by r²SCAN, with no search for reconstructions. The energies are single points with 22 k-points and 0.15 eV of smearing, extrapolated to none, each with a search for lower electronic states, which tries other magnetic orders in r²SCAN only. PBEsol and RPBE use r²SCAN's structures, scaled evenly to their own mean volume of the two leads."}, "checks_and_errors": {"resistance": "This method missed its lab check. On sharp joins of 27 pairs of elemental metals, the main method differed from the resistances measured in cold, mostly sputtered multilayers by a factor of 1.8 on average, with 16 too high, and several off by over threefold. A magnet counted by a quarter of the sum of its two spins' resistances. Without the 4 pairs that mix most in those samples the mean factor was 1.6. Where two pairs' measurements differ by over 75%, it ordered them rightly 83% of the time. Through a layer of h-BN it was many orders of magnitude under the one measurement, whose transferred sheet may not have been in clean contact. We found no usable measurement for a conducting liner, a residue or a compound's join. As a second code, SIESTA with TBtrans repeated 88 of our smaller junctions in PBEsol, on the same structures and by the same formula. Of those, 53 had a liner or residue, and 81 were drawn at random. It gave no result on 2 more. It hadn't finished 2 more. Our DFT code's whole resistance differed from SIESTA's by a median 1.9%, and by at most 17%.", "adhesion": "Works of adhesion missed our lab check, on 12 similar pairs, nearly all with Cu. Clean cells at 0 K differed from the measurements, most of which were made hot, by 99% of their size on average (10 too high).", "our_tests_of_these_stacks": "In 12 stacks without a quenched film, longer leads with refined k-points moved the resistance by under 4%, but by 9% through graphene, and in eight denser k-points moved the work by under 1%. The other samples show how much the arrangement matters. No wider repeat or slower quench was tried.", "limits": "Each sample is one small periodic patch, whose atoms are at rest. Semilocal functionals can make an oxide or a nitride conduct too well."}, "layers_in_r²SCAN": {"lower CuAl2": {"crystal": "θ phase", "surface_cells": 4, "principal_strains_in_the_plane_percent": [0.0, 0.0], "strain_along_the_normal_percent": 0.0}, "TiN": {"atoms": {"Ti": 19, "N": 19}, "atoms_per_nm2": 46.6, "range_of_their_heights_A": 4.72}, "upper CuAl2": {"crystal": "θ phase", "surface_cells": 4, "principal_strains_in_the_plane_percent": [0.0, 0.0], "strain_along_the_normal_percent": 0.0, "least_angle_between_its_closest_rows_and_those_of_the_crystal_below_deg": 0}}, "resistance": {"by_method": {"r²SCAN": {"specific_resistance_fOhm_m2": 3.75, "conductance_per_fOhm_m2": 0.205, "perfect_crystal's_ballistic_conductance_per_fOhm_m2": 0.889, "percent_of_channels_reflected": 76.9, "change_in_the_resistance_on_every_other_k_point_percent": 3.5}, "PBEsol": {"specific_resistance_fOhm_m2": 3.49, "conductance_per_fOhm_m2": 0.2182, "perfect_crystal's_ballistic_conductance_per_fOhm_m2": 0.913, "percent_of_channels_reflected": 76.1, "change_in_the_resistance_on_every_other_k_point_percent": 3.9}, "LAK": {"specific_resistance_fOhm_m2": 3.87, "conductance_per_fOhm_m2": 0.1996, "perfect_crystal's_ballistic_conductance_per_fOhm_m2": 0.875, "percent_of_channels_reflected": 77.2, "change_in_the_resistance_on_every_other_k_point_percent": 4.0}}, "range_across_methods_as_percent_of_their_mean": 10.3, "what_it_adds_to_a_via_of_10_by_10_nm_in_r²SCAN_ohm": 37.5}, "adhesion": {"the weakest cut": {"rigid_work_of_separation_J_m2": {"r²SCAN": 2.52, "PBEsol": 2.69, "RPBE": 2.06}, "relaxed_work_of_separation_J_m2": {"r²SCAN": 2.42, "PBEsol": 2.58, "RPBE": 1.96}, "where": "The cut leaves the film whole, and tears 8 Al + 8 Cu from the lower lead.", "work_functions_of_the_relaxed_faces_in_r²SCAN_eV": {"lower half": 4.48, "upper half": 4.58}}, "lower CuAl2 | TiN": {"rigid_work_of_parting_the_whole_film_from_that_lead_J_m2": {"r²SCAN": 2.89, "PBEsol": 3.07, "RPBE": 2.38}}, "TiN | upper CuAl2": {"rigid_work_of_parting_the_whole_film_from_that_lead_J_m2": {"r²SCAN": 2.81, "PBEsol": 2.99, "RPBE": 2.25}}}, "other_samples": [{"r²SCAN_energy_over_the_given_form_J_m2": 0.309, "r²SCAN_specific_resistance_fOhm_m2": 3.96, "r²SCAN_rigid_work_of_separation_J_m2": 2.48, "r²SCAN_relaxed_work_of_separation_J_m2": 2.36, "notes": ["The film is disordered, apart from any layering.", "The cut leaves the film whole, and tears 8 Al + 8 Cu from the upper lead.", "As the halves relaxed, none of the film's 38 atoms moved by over 0.5 Å, and the furthest went 0.1 Å."]}, {"r²SCAN_energy_over_the_given_form_J_m2": 0.394, "r²SCAN_specific_resistance_fOhm_m2": 3.43, "spin": "Unlike the given form's, its transmission has moments of up to 0.3 μB.", "r²SCAN_rigid_work_of_separation_J_m2": 2.33, "r²SCAN_relaxed_work_of_separation_J_m2": 2.12, "notes": ["The film is disordered, apart from any layering.", "The cut leaves the film whole, and tears 8 Al + 8 Cu from the lower lead.", "As the halves relaxed, none of the film's 38 atoms moved by over 0.5 Å, and the furthest went 0.3 Å."]}], "with_copper_for_comparison": {"Cu(111) | about 5 Å of melt-quenched TiN | Cu(111)": {"specific_resistance_fOhm_m2": {"r²SCAN": 2.39, "PBEsol": 2.23, "LAK": 2.48}, "rigid_work_of_separation_J_m2": {"r²SCAN": 1.71, "PBEsol": 1.89, "RPBE": 1.11}, "notes": ["The cut parts the whole film cleanly from the upper lead."]}}, "bonds_and_charges_in_r²SCAN": {"TiN": {"its_atoms": {"N": {"atoms": 19}, "Ti": {"atoms": 19}}, "their_neighbours": {"N-N": {"shortest_A": 2.68}, "N-Al": {"shortest_A": 1.87, "within_2.3_A": {"for_each_atom": 0.5, "mean_A": 1.97}}, "N-Ti": {"shortest_A": 1.9, "within_2.59_A": {"for_each_atom": 4.1, "mean_A": 2.06}}, "N-Cu": {"shortest_A": 1.92, "within_2.44_A": {"for_each_atom": 0.1, "mean_A": 1.92}}, "Ti-N": {"shortest_A": 1.9, "within_2.59_A": {"for_each_atom": 4.1, "mean_A": 2.06}}, "Ti-Al": {"shortest_A": 2.76, "within_3.19_A": {"for_each_atom": 1.4, "mean_A": 2.93}}, "Ti-Ti": {"shortest_A": 2.61, "within_3.48_A": {"for_each_atom": 6.0, "mean_A": 3.04}}, "Ti-Cu": {"shortest_A": 2.67, "within_3.32_A": {"for_each_atom": 1.4, "mean_A": 2.93}}}, "the_leads'_atoms_that_it_touches_beyond_that_range": {"Al": {"atoms": 12}, "Cu": {"atoms": 16}}}, "the leads' deeper relaxed planes": {"lower CuAl2": {"Al": {"atoms": 14}, "Cu": {"atoms": 8}}, "upper CuAl2": {"Al": {"atoms": 14}, "Cu": {"atoms": 8}}}}, "notes": ["The film is disordered, apart from any layering: in its most ordered slice of 16 heavy atoms, the strongest Bragg peak off the normal has 0.74 of a lattice's amplitude, against 0.65 for random places.", "Of its 19 N atoms, the lower lead bonds to 4 and the upper to 6. So its formula is only what was put in, and its own metal has less N to itself than in bulk TiN.", "As the halves relaxed, none of the film's 38 atoms moved by over 0.5 Å, and the furthest went 0.2 Å.", "In r²SCAN, PBEsol and LAK: a crystal's potential in the slab strays from its bulk's by over 0.15 eV somewhere, so the slab may be too short."], "structure": {"about": "The relaxed slab. Its first 28 atoms and its next 28 are perfect crystal, which the lower and the upper lead continue.", "cell_A": [[9.5987, 0.0, 0.0], [-4.7994, 8.4873, 0.0], [0.0, 0.0, 40.0]], "atoms_A": [["Al", 2.4, 7.136, 10.744], ["Al", 4.799, 2.892, 10.744], ["Al", -2.4, 7.136, 10.744], ["Al", 0.0, 2.892, 10.744], ["Al", 0.0, 5.784, 9.392], ["Al", 2.4, 1.541, 9.392], ["Al", 4.799, 5.784, 9.392], ["Al", 7.199, 1.541, 9.392], ["Al", 4.799, 0.0, 9.392], ["Al", 2.4, 4.244, 9.392], ["Al", 0.0, 0.0, 9.392], ["Al", -2.4, 4.244, 9.392], ["Al", -2.4, 7.136, 8.041], ["Al", 0.0, 2.892, 8.041], ["Al", 2.4, 7.136, 8.041], ["Al", 4.799, 2.892, 8.041], ["Cu", -1.2, 5.014, 7.27], ["Cu", 1.2, 0.77, 7.27], ["Cu", 3.6, 5.014, 7.27], ["Cu", 5.999, 0.77, 7.27], ["Cu", 1.2, 5.014, 7.27], ["Cu", 3.6, 0.77, 7.27], ["Cu", 5.999, 5.014, 7.27], ["Cu", 8.399, 0.77, 7.27], ["Al", 0.0, 7.136, 6.5], ["Al", 2.4, 2.892, 6.5], ["Al", 4.799, 7.136, 6.5], ["Al", 7.199, 2.892, 6.5], ["Al", -1.31, 7.341, 29.056], ["Al", 1.09, 3.098, 29.056], ["Al", 3.489, 7.341, 29.056], ["Al", 5.889, 3.098, 29.056], ["Al", 5.889, 0.205, 30.408], ["Al", 3.489, 4.449, 30.408], ["Al", 1.09, 0.205, 30.408], ["Al", -1.31, 4.449, 30.408], ["Al", 1.09, 5.99, 30.408], ["Al", 3.489, 1.746, 30.408], ["Al", 5.889, 5.99, 30.408], ["Al", 8.289, 1.746, 30.408], ["Al", 3.489, 7.341, 31.759], ["Al", 5.889, 3.098, 31.759], ["Al", -1.31, 7.341, 31.759], ["Al", 1.09, 3.098, 31.759], ["Cu", 4.689, 5.219, 32.529], ["Cu", 7.089, 0.976, 32.529], ["Cu", -0.11, 5.219, 32.529], ["Cu", 2.29, 0.976, 32.529], ["Cu", 2.29, 5.219, 32.529], ["Cu", 4.689, 0.976, 32.529], ["Cu", -2.51, 5.219, 32.529], ["Cu", -0.11, 0.976, 32.529], ["Al", 1.09, 7.341, 33.3], ["Al", 3.489, 3.098, 33.3], ["Al", -3.71, 7.341, 33.3], ["Al", -1.31, 3.098, 33.3], ["Al", 2.257, 7.14, 16.397], ["Al", 4.94, 2.896, 16.624], ["Al", -2.396, 7.199, 16.623], ["Al", -0.038, 2.854, 16.419], ["Cu", 3.614, 4.974, 15.744], ["Cu", 6.017, 0.799, 15.638], ["Cu", -1.189, 5.022, 15.785], ["Cu", 1.205, 0.76, 15.784], ["Cu", 6.024, 5.014, 15.786], ["Cu", 8.395, 0.67, 15.631], ["Cu", 1.201, 4.975, 15.862], ["Cu", 3.632, 0.861, 15.723], ["Al", 4.838, 7.087, 14.912], ["Al", 7.202, 2.919, 14.958], ["Al", -0.065, 7.12, 14.996], ["Al", 2.409, 2.911, 15.062], ["Al", 2.387, 5.721, 13.652], ["Al", 4.808, 1.562, 13.586], ["Al", -2.391, 5.769, 13.642], ["Al", 0.007, 1.517, 13.619], ["Al", 2.386, 8.448, 13.557], ["Al", 4.812, 4.285, 13.612], ["Al", 2.404, 0.036, 13.654], ["Al", 0.001, 4.26, 13.652], ["Al", -0.002, 7.138, 12.317], ["Al", 2.39, 2.894, 12.311], ["Al", 4.801, 7.131, 12.227], ["Al", 7.202, 2.888, 12.29], ["Cu", 1.197, 5.01, 11.523], ["Cu", 3.591, 0.769, 11.514], ["Cu", 6.005, 5.012, 11.495], ["Cu", 8.403, 0.777, 11.496], ["Cu", 3.595, 5.007, 11.494], ["Cu", 5.993, 0.768, 11.49], ["Cu", -1.199, 5.017, 11.514], ["Cu", 1.204, 0.774, 11.506], ["Al", -1.108, 7.307, 23.202], ["Al", 1.001, 3.158, 23.257], ["Al", 3.261, 7.14, 23.01], ["Al", 5.317, 3.207, 22.89], ["Cu", -0.156, 5.214, 24.199], ["Cu", 2.37, 1.005, 23.793], ["Cu", 4.658, 5.335, 24.042], ["Cu", 7.095, 0.964, 24.114], ["Cu", -2.531, 5.394, 24.117], ["Cu", -0.033, 1.027, 24.145], ["Cu", 2.237, 5.14, 24.047], ["Cu", 4.766, 0.972, 23.889], ["Al", -3.675, 7.406, 25.005], ["Al", -1.377, 3.116, 24.84], ["Al", 1.137, 7.346, 24.763], ["Al", 3.49, 3.08, 24.807], ["Al", 3.532, 0.306, 26.077], ["Al", 1.071, 4.424, 26.208], ["Al", 8.302, 0.2, 26.202], ["Al", 5.877, 4.488, 26.139], ["Al", -1.318, 6.069, 26.238], ["Al", 1.129, 1.72, 26.165], ["Al", 3.452, 5.96, 26.166], ["Al", 5.901, 1.757, 26.149], ["Al", 1.096, 7.341, 27.467], ["Al", 3.512, 3.095, 27.503], ["Al", -3.712, 7.345, 27.649], ["Al", -1.302, 3.096, 27.52], ["Cu", 2.29, 5.212, 28.292], ["Cu", 4.697, 0.972, 28.27], ["Cu", -2.517, 5.204, 28.295], ["Cu", -0.105, 0.987, 28.315], ["Cu", -0.11, 5.231, 28.3], ["Cu", 2.307, 0.984, 28.282], ["Cu", 4.681, 5.208, 28.296], ["Cu", 7.09, 0.975, 28.286], ["N", -0.309, 6.632, 21.541], ["N", 9.08, 0.203, 22.479], ["Ti", 0.057, 3.457, 19.613], ["Ti", 3.975, 8.287, 20.57], ["Ti", 4.734, 6.35, 17.762], ["N", 6.074, 5.9, 21.115], ["N", 0.043, 3.529, 21.577], ["N", 3.878, 5.105, 18.982], ["Ti", -0.1, 6.075, 18.09], ["Ti", 2.481, 3.983, 18.2], ["N", 6.796, 3.362, 21.752], ["Ti", 2.447, 6.568, 19.167], ["Ti", 0.963, 8.219, 21.357], ["Ti", 4.284, 5.202, 20.958], ["N", 5.825, 2.473, 18.335], ["N", 3.994, 7.929, 18.59], ["N", 2.678, 6.758, 21.156], ["N", 4.131, 3.263, 21.276], ["N", 1.158, 5.066, 19.355], ["Ti", 7.386, 0.908, 18.388], ["N", 1.237, 7.729, 18.162], ["Ti", 8.219, 2.099, 21.979], ["N", -1.541, 4.896, 19.321], ["Ti", 2.885, 1.73, 20.792], ["Ti", 1.112, 5.38, 21.402], ["Ti", 0.724, 0.888, 18.529], ["N", 4.451, 0.793, 20.246], ["Ti", -3.622, 7.628, 22.109], ["N", 1.381, -0.007, 20.355], ["N", 7.224, 1.048, 20.479], ["Ti", -2.714, 6.736, 19.456], ["Ti", 5.722, 2.377, 20.292], ["Ti", 4.601, 0.504, 18.258], ["N", -1.438, 7.519, 18.26], ["N", -0.794, 2.352, 18.147], ["Ti", 7.339, 3.749, 17.911], ["Ti", -1.785, 5.0, 21.408], ["N", 1.936, 2.417, 19.216]]}, "run_times": ["r²SCAN relaxation of a bulk crystal, in our DFT code, 2 runs (6 atoms): 15 to 16 s each on 16 vCPUs (AMD EPYC).", "r²SCAN relaxation of the bulk crystals on their common plane lattice, in our DFT code (6 atoms): 14 s on 16 vCPUs (AMD EPYC).", "melting and quenching of the film with the learned potentials PET-MAD-XS and PET-MAD (166 atoms): 970 s on 16 vCPUs (Intel Xeon).", "r²SCAN relaxation of the stack, in our DFT code, 3 runs (166 atoms): 294 to 773 s each on 32 vCPUs (AMD EPYC, Intel Xeon).", "r²SCAN single point, in our DFT code, 7 runs (102 to 166 atoms): 1,555 to 9,440 s each on 32 vCPUs (AMD EPYC, Intel Xeon).", "search for the weakest rigid cut with the learned potentials PET-MAD-XS and PET-MAD, 3 runs (166 atoms): 115 to 181 s each on 16 vCPUs (AMD EPYC, Intel Xeon).", "r²SCAN single point, in our DFT code, 14 runs (42 to 64 atoms): 332 to 1,786 s each on 16 vCPUs (AMD EPYC, AMD EPYC 9755, AMD EPYC 9R45, Intel Xeon).", "r²SCAN single point, in our DFT code, 11 runs (102 to 124 atoms): 60 to 195 s each on one H100.", "r²SCAN single point, in our DFT code, in which at least one calculation stopped for want of memory, 4 runs: 892 to 2,512 s each on 16 vCPUs (AMD EPYC, Intel Xeon).", "r²SCAN relaxation of one of the parted halves, in our DFT code, 3 runs (48 atoms): 61 to 89 s each on 16 vCPUs (AMD EPYC, Intel Xeon, Intel Xeon 6975P-C).", "PBEsol relaxation of a bulk crystal, in our DFT code, 2 runs (6 atoms): 12 to 13 s each on 16 vCPUs (AMD EPYC).", "PBEsol single point, in our DFT code, 4 runs (48 to 64 atoms): 140 to 709 s each on 16 vCPUs (AMD EPYC, Intel Xeon).", "RPBE relaxation of a bulk crystal, in our DFT code, 2 runs (6 atoms): 21 s each on 16 vCPUs (AMD EPYC).", "RPBE single point, in our DFT code, 4 runs (48 to 64 atoms): 201 to 295 s each on 16 vCPUs (AMD EPYC, Intel Xeon, Intel Xeon 6975P-C).", "r²SCAN relaxation of one of the parted halves, in our DFT code (118 atoms): 1,027 s on 32 vCPUs (Intel Xeon).", "PBEsol single point, in our DFT code, 3 runs (102 to 118 atoms): 29 to 63 s each on one H100.", "RPBE single point, in our DFT code, 3 runs (102 to 118 atoms): 32 to 35 s each on one H100.", "PBEsol single point, in our DFT code, 2 runs (118 to 166 atoms): 1,707 to 1,834 s each on 32 vCPUs (Intel Xeon).", "RPBE single point, in our DFT code, 2 runs (118 to 166 atoms): 626 to 1,874 s each on 32 vCPUs (AMD EPYC, Intel Xeon).", "r²SCAN transmission in our DFT code, 3 runs (286 atoms): 105 to 244 s each on one H100.", "PBEsol transmission in our DFT code (286 atoms): 92 s on one H100.", "LAK transmission in our DFT code (286 atoms): 143 s on one H100.", "r²SCAN relaxation of one of the parted halves, in our DFT code, 3 runs (118 atoms): 19 to 40 s each on one H100."]}